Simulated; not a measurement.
{"formula": "TlMn2SnO6", "space_group": "P1", "property": "band gap", "method": {"name": "HSE06, without phonons or spin–orbit coupling, but for the values that name the coupling", "program": "dft", "known_error": "In our tests on 44 magnetic insulators of 3d metals, HSE06 missed the measured gap, mostly an edge of absorption, by 0.7 eV on average, and was usually too wide."}, "notes": ["Whether the gap is direct is judged in the zone of the magnetic cell, which is twice as large as the crystal's primitive cell and folds its bands.", "HSE06 can hold up moments and open a false gap in a compound that is really a metal, as many with one d electron or a mixed valence are.", "That is with the moments along c, and is only an estimate, since a magnet's band edges may be other states in the two methods.", "The remaining notes are on the crystal's structure and ground state.", "r²SCAN+U can choose the wrong magnetic order, or give one to a crystal that really has none."], "values": {"band_gap_eV": 1.09, "gap_type": "indirect", "least_direct_gap_eV": 1.19, "band_gap_with_spin_orbit_eV": 1.1, "sizes_of_the_largest_moments_within_atomic_spheres_μB": {"Mn": 4.13}}, "structure": {"cell": {"a": 5.303, "b": 5.369, "c": 5.68, "alpha": 62.28, "beta": 89.56, "gamma": 61.58}, "sites": [["Tl", "1a", 0, 0, 0], ["Mn", "1a", 0.2147, 0.5669, 0.6394], ["Mn", "1a", 0.7309, 0.5382, 0.1887], ["Sn", "1a", 0.5181, 0.9628, 0.5539], ["O", "1a", 0.1356, 0.4289, 0.3923], ["O", "1a", 0.3303, 0.7243, 0.8408], ["O", "1a", 0.4187, 0.7498, 0.3776], ["O", "1a", 0.589, 0.0541, 0.8575], ["O", "1a", 0.7998, 0.0696, 0.3515], ["O", "1a", 0.9294, 0.4956, 0.8383]], "relaxed_in": "r²SCAN+U (U = 1.7 eV on Mn)", "starting_structure": "a calculated one from the Alexandria database"}, "ground_state": {"method": "r²SCAN+U", "program": "dft", "energy_above_hull_meV_per_atom": 95, "band_gap_eV": 0.28, "band_gap_with_spin_orbit_eV": 0.29, "magnetic_order": "antiferromagnetic"}, "notes_on_the_results": {"notes": ["The gap with spin–orbit coupling is HSE06's, plus the 0.01 eV that the coupling adds to the gap in r²SCAN+U on this structure.", "The coupling changes the ground state's gap by at most a third, and on average narrows its direct gaps by under a third of the least one, so the bands are taken not to be inverted by it."]}, "run_times": {"this_property": ["HSE06 single point with band energies, 2 runs (20 atoms, 36 k-points, bands at 7 k-points, spin-polarised): 49 to 71 s each on 16 vCPUs (AMD EPYC)."]}}